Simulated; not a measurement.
{"formula": "BaLu2PdO5", "space_group": "P4/mbm", "property": "refractive index and optical absorption", "method": {"name": "r²SCAN by independent particles, moved to HSE06's gap, without excitons, local fields, phonons or spin–orbit coupling", "program": "dft", "known_error": "In our tests on 54 crystals with direct gaps over 1.2 eV, it missed the refractive index measured below the gap by 3% on average, while Abbe numbers were about a quarter too high, and absorption near the edge was often only half the measured."}, "notes": ["r²SCAN puts lutetium's filled 4f level too high, so it may form the valence top here or mix into it, where a real crystal's doesn't.", "If this gap lies between the filled and the empty d levels of Pd, excitations within that shell can absorb light far below it.", "The onsets share the error of HSE06's gap. We have no test on such crystals, and in our tests on nine compounds of Pd, Pt or Ir without moments, none an oxide, fluoride or chloride, HSE06 missed the measured gap by 0.3 eV on average, either way.", "Coordinates of k are in the reciprocal axes of the conventional cell.", "The remaining notes are on the crystal's structure and ground state.", "In our tests on compounds of Rh, Ir, Pd, Pt or Au with oxygen or a halogen, the gap in r²SCAN was typically 30 to 50% narrower than HSE06's, which may itself be too wide."], "structure": {"cell": {"a": 6.411, "c": 5.838}, "sites": [["Ba", "2a", 0, 0, 0], ["Lu", "4h", 0.1732, 0.6732, 0.5], ["Pd", "2d", 0, 0.5, 0], ["O", "2b", 0, 0, 0.5], ["O", "8k", 0.3591, 0.8591, 0.2629]], "relaxed_in": "r²SCAN", "starting_structure": "a guess, made by putting other elements into another crystal's structure, and relaxing or resizing it with learned potentials"}, "values": {"refractive_index_at_long_wavelengths": 2.18, "electronic_permittivity": 4.75, "refractive_index_at_589_nm": 2.24, "refractive_index_at_589_nm_by_polarisation": {"across c": 2.2, "along c": 2.32}, "birefringence_at_long_wavelengths": 0.102, "birefringence_at_589_nm": 0.124, "abbe_number": 28, "onset_of_direct_absorption_at_1_per_μm_eV": 3.92, "onset_above_band_gap_eV": 0.21, "onset_of_direct_absorption_at_10_per_μm_eV": 4.23, "direct_absorption_at_589_nm_per_μm": 0, "efficiency_of_an_ideal_solar_cell_0.5_μm_thick_by_direct_absorption_percent": 0.1}, "ground_state": {"method": "r²SCAN", "program": "dft", "energy_above_hull_meV_per_atom": 37, "magnetic_order": "none"}, "notes_on_the_results": {"notes": ["Every transition is moved up by 1.42 eV, which makes the least direct gap 3.88 eV, as in HSE06. The band gap in HSE06 is 3.70 eV, and without phonons nothing is absorbed between the two.", "The transition across r²SCAN's least direct gap, at a point near k = (0.17, 0.17, 0.43), is forbidden or nearly so: its Kane energy 2|p|²/m is under 0.01 eV. No transition at that point up to 3.0 eV higher has a mean Kane energy of 1 eV.", "The polarisations' onsets lie close together: their spread, from where one reaches 1 per μm to where all do, is 0.02 eV.", "Up to 11 eV, the mean ε₂, smoothed by 0.1 eV, has peaks of 1.2 at 4.4 eV, 4.8 at 6.2 eV, 6.1 at 7.2 eV and 5.2 at 8.0 eV."]}, "run_times": {"this_property": ["HSE06 single point with band energies (18 atoms, 36 k-points, bands at 7 k-points): 36 s on 16 vCPUs (Intel Xeon).", "r²SCAN single point with independent-particle optics (18 atoms, 72 k-points, 36-point k-mesh for the optics, 201 bands, k·p interpolation between the k-points): 2.2 min on 4 vCPUs (Intel Xeon).", "r²SCAN single point with independent-particle optics (18 atoms, 72 k-points, 1 k-point for the optics, 66 empty bands): 50 s on 4 vCPUs (Intel Xeon).", "Together these used 22 vCPU-minutes."]}}